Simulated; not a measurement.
{"property": "adsorption energy", "adsorbate": "V(NMe2)4", "adsorbate_name": "tetrakis(dimethylamido)vanadium", "adsorbate_formula": "C8H24N4V", "surface": "bare Cu(111)", "series": ["Adsorption of compounds of V on bare Cu(111), changing the ligands", "Adsorption of the compounds M(NMe2)4 on bare Cu(111), changing the central atom M", "Adsorption of V(NMe2)4 on the metals, nitrides and oxides that meet in selective deposition, changing the surface"], "definition": "The energy of the slab with one adsorbate, less those of the relaxed clean slab and the free adsorbate, so that a negative one means binding. It has no zero-point, thermal or spin–orbit term.", "method": "Plane-wave PAW DFT, with a dipole correction and Gaussian smearing of 0.2 eV, extrapolated to none. r²SCAN+rVV10 relaxed the slabs at a cutoff of 570 eV with a shifted 2×2 mesh, and their energies are single points with a shifted 4×4 mesh. rev-vdW-DF2 and vdW-DF2 each relaxed the lowest structure and its references again, with no search of its own (so a looser form may be lower in it) and with the slab scaled to its own lattice, at 510 eV (570 for vdW-DF2). The free adsorbate is in a box, at Γ with 0.01 eV of smearing, relaxed from a conformer that the learned potential OrbMol chose. The DFT code's cutoffs are the middle of a smooth edge, and its single points have its search for lower electronic states. Its runs with the adsorbate are spin-polarised, with a free moment.", "slab": "The slab was cut from the bulk crystal, with 4 atomic layers. The lowest 2 are held at the bulk's places. Its cell has 64 Cu, and one adsorbate on one side, which is 1.14 per nm².", "search": "The learned potential PET-MAD with D3 and another learned potential proposed poses from 240 starts and 48 further moves. DFT took a few steps in 10 trials, and went on to relax 4. The search was for the whole molecule, and didn't look for its reactions, whose products may lie much lower. Starts were put in contact, so a barrier may lie between the gas and a structure here.", "known_errors": "Against 16 measured energies of NH₃ and small organic molecules on Cu, Ag, Au and Pt, r²SCAN+rVV10 failed our check. It missed them by 0.22 eV on average (31% of their mean), always binding too strongly, and changes between like cases by 0.22 eV (42%). The other methods' errors in the energies were 11% in rev-vdW-DF2, 34% in vdW-DF2 and 55% in RPBE (4 cases). None of those adsorbates had V. Against the RPA on its own structures, on Cu, Ru, Mo and TiN, r²SCAN+rVV10 bound molecules more strongly by 0.42 eV on average (44%, in 38 cases), and atoms and radicals by 0.45 eV (12%, in 17). rev-vdW-DF2 did so by 21% and 13%. In 70 random cases, two searches that were at least as thorough as this one differed by over 0.05 eV in five (by up to 1.2 eV, or about 50%), and in a sixth only one of them found a minimum with the molecule whole. So a lower structure is missed in a few per cent or more. In 25 cases, 1.3 to 2 times the area moved the energy by 0.02 eV on average (1%), and 0.19 at most. On ten metallic faces two more held layers moved CO's and O's energies by 0.06 eV on average (2%), and by 0.13 at most.", "adsorption_energy_eV": {"r²SCAN+rVV10": -1.12, "rev-vdW-DF2": -0.71, "vdW-DF2": -0.68}, "agreement": "The 3 functionals agree on the sign. They span 0.44 eV, or 39% of r²SCAN+rVV10's value.", "log10_of_the_desorption_rate_per_s": {"about": "Only an estimate, which takes the binding energy for the barrier. Its prefactor of 1e16 per second is assumed, and could be off by two or three powers of ten. Each 0.1 eV of error in the energy is about another, and r²SCAN+rVV10 mostly binds too strongly, so the true rate is probably higher, and may lie outside the range. A reaction may come first.", "150 °C": {"r²SCAN+rVV10": 3, "range_over_the_functionals": [3, 8]}, "300 °C": {"r²SCAN+rVV10": 6, "range_over_the_functionals": [6, 10]}}, "in_r²SCAN+rVV10": {"geometry": {"about": "A bond here is a distance within 0.4 Å of the sum of two covalent radii, or 0.3 Å with H.", "binding": "2 of its N are each bonded to 1 Cu of the surface.", "bonds_to_the_surface": {"adsorbate N (which had bonds to 2 C and 1 V) to surface Cu": {"ang": [2.15, 2.16], "bond_index_ICOBI": [0.18, 0.17]}}, "height_of_its_lowest_N_over_the_outermost_Cu_ang": 2.39, "its_most_changed_bonds_free_and_adsorbed_ang": {"V–N": [[1.868, 1.982], [1.868, 1.951], [1.868, 1.85], [1.868, 1.88]], "C–N": [[1.447, 1.468], [1.447, 1.467], [1.447, 1.466], [1.447, 1.466]], "C–H": [[1.091, 1.101], [1.1, 1.09], [1.1, 1.105], [1.091, 1.087]]}, "largest_move_in_the_slab_but_for_H_ang": {"Cu": 0.32}, "shortest_distance_to_its_periodic_images_ang": 2.53}, "parts_of_the_energy_eV": {"straining_the_slab": 0.36, "straining_the_adsorbate": 1.12, "between_its_periodic_images_without_the_slab": -0.07, "joining_the_two_in_those_shapes": -2.53}, "rVV10's_term_within_the_whole_eV": -1.08, "bader_charges_e": {"net_on_the_adsorbate's_atoms": -0.04, "at_its_closest_bonds_before_and_after": {"adsorbate N (which had bonds to 2 C and 1 V)": [-1.17, -1.16], "surface Cu": [-0.03, 0.14]}}, "dipole_of_the_free_adsorbate_debye": 0.0, "work_function_clean_and_covered_eV": [4.93, 2.73], "d_band_centre_of_the_clean_site_from_the_fermi_level_eV": {"Cu": -2.6}, "moments_muB": {"free_adsorbate": 1.0, "clean_slab": 0.0, "slab_with_the_adsorbate": 1.03, "of_which_on_the_adsorbate_by_hirshfeld": 1.02}, "other_relaxed_structures": [{"binding": "2 of its N are each bonded to 1 Cu of the surface; its V is bonded to 2 Cu of the surface.", "closest_bonds": ["adsorbate N (which had bonds to 2 C and 1 V) to surface Cu, 2.04 Å", "adsorbate N (which had bonds to 2 C and 1 V) to surface Cu, 2.04 Å"], "energy_from_the_same_zero_eV": -1.12}, {"binding": "3 of its N are each bonded to 1 Cu of the surface.", "closest_bonds": ["adsorbate N (which had bonds to 2 C and 1 V) to surface Cu, 2.10 Å", "adsorbate N (which had bonds to 2 C and 1 V) to surface Cu, 2.10 Å"], "moment_muB": 1.68, "energy_from_the_same_zero_eV": -1.07}, {"binding": "Its H is near enough to the surface's Cu for a long or partial bond.", "closest_bonds": ["adsorbate H (which had bonds to 1 C) to surface Cu, 2.19 Å"], "energy_from_the_same_zero_eV": -0.99}], "structure": {"about": "In Å, from the slab's nearest atom, with z along the outward normal.", "cell_ang": [[10.07, 0.0, 0.0], [-5.035, 8.721, 0.0], [0.0, 0.0, 27.0]], "adsorbate": ["V -0.22 1.38 2.87", "C 2.34 1.57 4.21", "N 1.44 2.13 3.21", "C 1.98 3.37 2.70", "H 2.61 2.32 4.96", "H 3.27 1.23 3.73", "H 1.88 0.72 4.72", "H 1.36 3.77 1.89", "H 2.99 3.22 2.27", "H 2.05 4.12 3.49", "C 1.39 -1.00 2.50", "N 0.10 -0.42 2.10", "C -0.94 -1.37 2.51", "H 2.22 -0.36 2.19", "H 1.52 -1.98 2.01", "H 1.43 -1.17 3.59", "H -0.85 -1.63 3.57", "H -1.94 -0.98 2.31", "H -0.85 -2.30 1.92", "C -1.53 3.91 2.59", "N -1.62 2.52 2.13", "C -2.93 1.99 2.53", "H -2.35 4.50 2.15", "H -1.63 3.96 3.69", "H -0.60 4.37 2.28", "H -3.11 2.16 3.60", "H -3.02 0.93 2.31", "H -3.73 2.50 1.97", "C -1.80 0.38 5.19", "N -0.79 1.27 4.66", "C -0.41 2.23 5.68", "H -2.24 -0.24 4.42", "H -2.61 0.94 5.67", "H -1.37 -0.29 5.96", "H 0.32 2.94 5.30", "H 0.02 1.73 6.56", "H -1.28 2.80 6.03"], "nearest_atoms_of_the_slab": ["Cu 0.00 0.00 0.00", "Cu -1.29 2.24 0.02", "Cu -1.29 -2.18 -0.34", "Cu -3.83 2.20 -0.34", "Cu 1.25 -2.18 -0.35", "Cu -2.55 4.41 -0.34", "Cu 2.53 0.03 -0.32", "Cu 2.50 4.38 -0.33", "Cu -0.01 4.41 -0.34", "Cu 1.23 2.20 -0.30", "Cu -2.57 0.01 -0.32", "Cu 3.75 2.20 -0.31", "Cu -0.02 -4.34 -0.32", "Cu 3.77 -2.15 -0.32", "Cu -3.80 -2.15 -0.30", "Cu -5.06 0.02 -0.30"]}}, "as_the_other_functionals_relaxed_it": {"rev-vdW-DF2": {"lattice_longer_by_percent": 1.3, "bond_from_its_N_to_Cu_ang": 2.21}, "vdW-DF2": {"lattice_longer_by_percent": 5.4, "binding": "No atom of it is within bonding distance of the surface, and it has no ordinary hydrogen bond.", "distance_from_its_H_to_Cu_ang": 2.66}}, "orbital_levels_from_the_vacuum_eV": {"about": "An empty level within 1.2 eV of the vacuum is left out.", "r²SCAN+rVV10": {"free_adsorbate": {"highest_filled": -4.02, "lowest_empty": -1.53}}}, "runs_below": "They are those on the slab with its adsorbate, and any that ran out of memory. The references' had like inputs, and are left out with their warnings. The first steps were stopped after six on purpose, which the DFT code can call a failure.", "run_times": ["relaxations with a learned potential, and not DFT (101 atoms): 57 s on one shared H100.", "search for poses with the learned potential PET-MAD-S 1.6.0 and D3 (101 atoms): 1,663 s on 16 vCPUs (AMD EPYC).", "r²SCAN+rVV10 first steps from several poses in the DFT code, 3 runs (101 atoms): 1,389 to 2,738 s each on 8 vCPUs (AMD EPYC, Intel Xeon).", "r²SCAN+rVV10 relaxation, 4 runs (101 atoms): 259 to 1,017 s each on 8 vCPUs (AMD EPYC, Intel Xeon).", "r²SCAN+rVV10 single point, 5 runs (101 atoms): 415 to 1,568 s each on 32 vCPUs (AMD EPYC, Intel Xeon).", "rev-vdW-DF2 relaxation (101 atoms): 1,068 s on 8 vCPUs (AMD EPYC).", "rev-vdW-DF2 single point (101 atoms): 433 s on 32 vCPUs (AMD EPYC).", "vdW-DF2 relaxation (101 atoms): 1,441 s on 8 vCPUs (AMD EPYC).", "vdW-DF2 single point (101 atoms): 320 s on 32 vCPUs (Intel Xeon)."]}